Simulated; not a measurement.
{"material": "amorphous SiO₂/largely crystalline HfO₂ with an oxide layer of 75% La and 25% Sn", "family": "dipole layers between amorphous silica and largely crystalline hafnia", "design": {"dopant": "Sn", "codopant": "La", "share": 75}, "added_cations_1e14_per_cm2": {"La": 5.44, "Sn": 1.81}, "method": "Learned potentials made this structure. NEP89 quenched the two films, and PET-MAD relaxed them, and then, with every mass set to 25 u, melted the middle of the stack at 5000 K, held it at 3200 K for 4.5 ps, cooled it to 1400 K in 9 ps and then to 100 K, and relaxed it. r²SCAN at 500 eV (PAW, Γ point, dipole correction) then relaxed it for up to 12 steps, towards 0.12 eV/Å. Atoms tagged 0 stayed where the potentials put them, and those tagged 2 moved as one body. The undoped stacks' and crystalline oxides' values were calculated beforehand in the DFT code, with the same PAW files. A threshold shift is the vacuum step of a blank, which is the same stack with a layer of HfO₂, less this stack's.", "check_against_measurements": "This method missed its check: for six elements, differences between mean shifts were 0.32 V off, where 0.25 was allowed and predicting no change gives 0.44. That supports a large change's direction, and not its size. The other quantities are unchecked. No measured shift was compared for Sn.", "limits": "There is no silicon channel, gate metal or fixed charge, and the layer was put at the interface by hand. The potentials have no explicit long-range electrostatics. PET-MAD's energies favour large dipoles more than r²SCAN's do, so it probably exaggerates differences between layers. The slab's free faces can set its gap. The melt's height is fixed by an assumed volume for each oxide, which the added thickness mostly repeats.", "note": "This is one small glass. Its step scatters from glass to glass by 0.6 to 1.2 V, depending on the layer, so only the mean of many is a prediction. A state's shares are as the DFT code divides it among the atoms, and another division would give other shares.", "zero_of_the_shifts": "The blank only adds HfO₂ to HfO₂, which should shift nothing, yet its vacuum step lies 0.26 ± 0.05 V from that of the stack with no layer, for an unknown cause. So the zero of these shifts is unsure by about that much, and those from the blank were mostly more negative than the measured ones.", "threshold_shift_of_all_cells_V": {"mean": -0.511, "standard_error": 0.065, "cells": 123, "mean_from_the_stack_with_no_layer": -0.237}, "r2SCAN": {"vacuum_step_hafnia_less_silica_eV": -1.507, "slab_gap_eV": 3.087, "highest_filled_state_shares": {"O": 0.94, "Si": 0.0, "Hf": 0.05, "La": 0.01, "Sn": 0.0}, "lowest_empty_state_shares": {"O": 0.57, "Si": 0.0, "Hf": 0.07, "La": 0.04, "Sn": 0.32}, "threshold_shift_V": 0.084, "largest_force_left_eV_per_angstrom": 0.082, "dopants": {"La": {"effective_coordination_number": 5.6, "oxygen_bond_angstrom": 2.48, "share_of_its_oxygens_on_Si": 0.41, "share_of_its_oxygens_on_Hf": 0.69}, "Sn": {"effective_coordination_number": 4.91, "oxygen_bond_angstrom": 2.033, "share_of_its_oxygens_on_Si": 0.2, "share_of_its_oxygens_on_Hf": 0.8}}, "Si_O_Si_bridges": 41, "oxygens_on_one_Si": 14, "O_O_bonds": 0}, "structure_from_the_learned_potentials": {"cell_angstrom": [10.5, 10.5, 30.0], "elements": "O O Si O O O O O O Si Si O Si Si Si O O O Si O O O Si O O O Si Si O O Si O O O Si O Si O O Si O O O O O Si O Si O Si Si O O Si Si Si O O O O O Si O O O O Si Si O O O O Hf Hf O Hf O O Hf O Hf O O Hf Hf O Hf O Hf O O O O O O Hf O O O O O Hf O Hf O O Hf Hf O O Hf O O O O O O O O O Hf O O O O Hf O O Hf Hf Hf O O Hf O Hf Hf O O O O O Hf O La Sn O La O O O La O O O Sn O O O O O O La La La", "tags": "100001000111110101000100000111101001000111011101100111001001000100101010111212121111222121222211111122111121212122212122121122121111222222221122111111111111111111111", "positions_angstrom": [[5.315, 4.265, 10.426], [2.27, 1.735, 8.634], [4.449, 5.534, 6.436], [8.019, 7.15, 5.443], [8.524, 3.012, 6.668], [8.778, 5.288, 10.687], [5.318, 6.712, 5.695], [0.569, 9.319, 8.883], [6.514, 10.289, 7.934], [2.882, 0.778, 9.776], [1.372, 6.079, 17.19], [6.077, 8.643, 10.182], [1.599, 7.375, 12.042], [2.131, 0.032, 12.491], [6.81, 8.898, 8.751], [0.263, 7.101, 11.029], [5.598, 1.404, 6.07], [8.35, 9.04, 9.357], [6.651, 0.181, 6.335], [6.735, 7.722, 7.641], [9.37, 0.597, 8.087], [1.832, 8.94, 12.302], [8.494, 4.187, 7.78], [1.124, 5.967, 8.559], [9.398, 8.479, 7.134], [2.342, 7.92, 7.412], [1.857, 1.486, 7.046], [9.679, 4.006, 10.361], [4.301, 1.224, 10.388], [0.874, 5.18, 15.933], [8.404, 3.143, 12.666], [7.057, 4.287, 8.481], [2.971, 6.386, 16.979], [2.818, 5.676, 6.342], [5.484, 4.293, 8.825], [1.334, 6.54, 13.373], [4.62, 2.615, 6.568], [8.17, 0.663, 5.899], [8.886, 5.684, 7.364], [6.464, 9.034, 11.753], [0.652, 7.55, 17.139], [8.078, 1.837, 13.528], [1.88, 10.378, 6.814], [7.932, 8.697, 12.357], [0.747, 4.461, 10.642], [1.185, 5.95, 10.168], [4.791, 5.529, 8.031], [5.079, 8.231, 14.275], [5.646, 9.628, 14.919], [1.972, 9.331, 8.047], [1.638, 6.504, 7.092], [9.153, 2.748, 11.266], [1.189, 0.64, 13.659], [5.499, 4.033, 12.034], [9.27, 1.555, 6.764], [6.573, 7.714, 6.021], [8.862, 2.785, 19.081], [0.367, 1.914, 6.487], [4.869, 4.063, 5.836], [5.127, 2.503, 12.486], [4.868, 2.918, 8.17], [9.285, 6.987, 6.482], [3.149, 9.836, 9.039], [7.092, 4.141, 12.47], [9.59, 3.572, 8.808], [6.321, 9.27, 5.549], [4.851, 1.037, 11.901], [9.541, 9.507, 8.39], [1.839, 0.694, 11.029], [3.066, 2.214, 6.248], [2.534, 6.544, 10.922], [0.346, 6.641, 6.09], [5.656, 3.471, 20.983], [3.048, 2.037, 19.171], [10.125, 0.46, 20.874], [3.096, 0.737, 23.02], [6.652, 1.654, 20.855], [8.345, 9.829, 22.541], [4.726, 9.745, 20.04], [6.594, 7.424, 24.554], [9.674, 4.281, 15.434], [3.518, 8.046, 14.685], [10.104, 5.563, 20.862], [10.375, 1.524, 19.161], [10.095, 5.985, 23.031], [3.091, 4.611, 24.504], [8.349, 3.32, 24.127], [1.225, 2.746, 20.096], [4.847, 8.572, 24.125], [6.595, 9.219, 20.403], [1.347, 7.101, 22.738], [4.844, 1.856, 22.734], [4.846, 7.103, 22.736], [3.093, 9.861, 24.488], [2.95, 0.456, 20.749], [8.612, 9.328, 20.391], [6.348, 1.335, 16.907], [6.367, 6.149, 17.834], [3.368, 0.66, 16.237], [8.726, 7.999, 18.776], [10.094, 7.423, 24.554], [3.096, 5.984, 23.031], [8.468, 5.931, 14.866], [4.518, 2.474, 16.16], [10.271, 8.314, 20.875], [8.286, 9.498, 16.152], [6.595, 5.987, 23.028], [7.083, 1.799, 18.871], [10.099, 2.17, 24.547], [2.829, 2.978, 15.123], [8.346, 8.575, 24.126], [1.183, 5.282, 18.553], [8.35, 4.579, 22.548], [1.35, 1.855, 22.729], [1.341, 9.827, 22.54], [5.814, 6.972, 14.989], [6.598, 9.867, 24.497], [4.837, 0.989, 19.075], [4.851, 9.828, 22.542], [10.1, 4.613, 24.505], [1.403, 9.306, 20.53], [3.096, 2.167, 24.554], [6.407, 5.406, 20.833], [5.484, 4.113, 15.573], [4.841, 4.577, 22.548], [4.845, 3.32, 24.129], [8.358, 4.423, 16.909], [6.596, 4.614, 24.499], [9.816, 9.062, 17.471], [6.805, 5.546, 15.997], [1.332, 4.754, 20.491], [5.086, 9.052, 17.935], [8.344, 7.104, 22.736], [10.097, 0.736, 23.021], [6.595, 2.173, 24.55], [1.346, 8.571, 24.125], [6.595, 0.738, 23.022], [3.098, 7.421, 24.557], [10.095, 9.865, 24.496], [8.347, 1.855, 22.734], [0.522, 10.12, 16.042], [3.116, 8.531, 19.673], [1.348, 3.32, 24.127], [1.346, 4.576, 22.546], [4.383, 5.685, 18.895], [6.407, 9.834, 16.704], [10.194, 2.273, 15.47], [9.301, 0.181, 14.192], [3.704, 0.304, 12.809], [3.83, 3.294, 17.756], [6.185, 0.139, 11.902], [8.248, 5.382, 19.286], [5.358, 8.24, 12.673], [6.283, 3.594, 19.053], [3.807, 3.48, 20.323], [1.528, 1.475, 15.715], [2.937, 5.899, 20.866], [8.594, 0.179, 18.7], [4.595, 5.049, 12.843], [9.486, 4.107, 13.415], [0.691, 9.944, 18.744], [1.428, 1.795, 17.805], [2.817, 8.939, 16.745], [8.826, 6.468, 12.548], [3.17, 5.46, 14.467]]}, "structure_after_r2SCAN": {"cell_angstrom": [10.5, 10.5, 30.0], "elements": "O O Si O O O O O O Si Si O Si Si Si O O O Si O O O Si O O O Si Si O O Si O O O Si O Si O O Si O O O O O Si O Si O Si Si O O Si Si Si O O O O O Si O O O O Si Si O O O O Hf Hf O Hf O O Hf O Hf O O Hf Hf O Hf O Hf O O O O O O Hf O O O O O Hf O Hf O O Hf Hf O O Hf O O O O O O O O O Hf O O O O Hf O O Hf Hf Hf O O Hf O Hf Hf O O O O O Hf O La Sn O La O O O La O O O Sn O O O O O O La La La", "tags": "100001000111110101000100000111101001000111011101100111001001000100101010111212121111222121222211111122111121212122212122121122121111222222221122111111111111111111111", "positions_angstrom": [[5.282, 4.272, 10.414], [2.27, 1.735, 8.634], [4.449, 5.534, 6.436], [8.019, 7.15, 5.443], [8.524, 3.012, 6.668], [8.768, 5.298, 10.659], [5.318, 6.712, 5.695], [0.569, 9.319, 8.883], [6.514, 10.289, 7.934], [2.871, 0.777, 9.769], [1.273, 6.033, 17.091], [6.052, 8.657, 10.165], [1.56, 7.391, 12.011], [2.08, 0.044, 12.45], [6.81, 8.898, 8.751], [0.238, 7.112, 10.986], [5.598, 1.404, 6.07], [8.348, 9.04, 9.355], [6.651, 0.181, 6.335], [6.735, 7.722, 7.641], [9.37, 0.597, 8.087], [1.821, 8.953, 12.244], [8.494, 4.187, 7.78], [1.124, 5.967, 8.559], [9.398, 8.479, 7.134], [2.342, 7.92, 7.412], [1.857, 1.486, 7.046], [9.657, 4.006, 10.356], [4.272, 1.246, 10.391], [0.785, 5.123, 15.839], [8.338, 3.168, 12.627], [7.057, 4.287, 8.481], [2.869, 6.342, 16.882], [2.818, 5.676, 6.342], [5.484, 4.293, 8.825], [1.251, 6.591, 13.353], [4.62, 2.615, 6.568], [8.17, 0.663, 5.899], [8.886, 5.684, 7.364], [6.394, 9.053, 11.737], [0.538, 7.488, 17.024], [7.978, 1.894, 13.518], [1.88, 10.378, 6.814], [7.858, 8.728, 12.36], [0.723, 4.455, 10.647], [1.166, 5.942, 10.166], [4.791, 5.529, 8.031], [4.992, 8.217, 14.202], [5.551, 9.626, 14.821], [1.972, 9.331, 8.047], [1.638, 6.504, 7.092], [9.079, 2.749, 11.234], [1.094, 0.628, 13.591], [5.452, 4.059, 12.018], [9.27, 1.555, 6.764], [6.573, 7.714, 6.021], [8.754, 2.732, 18.96], [0.367, 1.914, 6.487], [4.869, 4.063, 5.836], [5.095, 2.53, 12.485], [4.868, 2.918, 8.17], [9.285, 6.987, 6.482], [3.149, 9.836, 9.039], [7.044, 4.185, 12.441], [9.59, 3.572, 8.808], [6.321, 9.27, 5.549], [4.803, 1.065, 11.907], [9.541, 9.507, 8.39], [1.799, 0.706, 10.992], [3.066, 2.214, 6.248], [2.507, 6.528, 10.935], [0.346, 6.641, 6.09], [5.533, 3.406, 20.864], [2.931, 1.979, 19.048], [10.017, 0.396, 20.749], [2.984, 0.673, 22.899], [6.547, 1.605, 20.734], [8.234, 9.764, 22.42], [4.605, 9.688, 19.905], [6.483, 7.359, 24.433], [9.577, 4.248, 15.369], [3.438, 8.017, 14.614], [10.003, 5.485, 20.75], [10.26, 1.468, 19.034], [9.984, 5.92, 22.91], [2.98, 4.546, 24.384], [8.238, 3.256, 24.006], [1.104, 2.68, 19.975], [4.736, 8.507, 24.004], [6.481, 9.186, 20.289], [1.236, 7.036, 22.618], [4.733, 1.791, 22.613], [4.735, 7.038, 22.615], [2.982, 9.796, 24.367], [2.832, 0.388, 20.624], [8.501, 9.28, 20.262], [6.234, 1.297, 16.795], [6.269, 6.133, 17.736], [3.262, 0.624, 16.155], [8.622, 7.946, 18.661], [9.983, 7.358, 24.433], [2.984, 5.919, 22.91], [8.392, 5.925, 14.814], [4.424, 2.437, 16.049], [10.152, 8.255, 20.772], [8.164, 9.442, 16.028], [6.483, 5.923, 22.907], [6.976, 1.753, 18.753], [9.988, 2.106, 24.426], [2.745, 2.93, 15.009], [8.234, 8.51, 24.005], [1.076, 5.231, 18.449], [8.239, 4.515, 22.427], [1.238, 1.79, 22.608], [1.23, 9.762, 22.42], [5.749, 6.971, 14.911], [6.486, 9.802, 24.376], [4.73, 0.945, 18.967], [4.74, 9.763, 22.421], [9.989, 4.548, 24.384], [1.275, 9.245, 20.409], [2.984, 2.103, 24.433], [6.283, 5.352, 20.717], [5.357, 4.109, 15.506], [4.73, 4.512, 22.427], [4.734, 3.255, 24.008], [8.239, 4.386, 16.826], [6.485, 4.549, 24.378], [9.702, 9.0, 17.341], [6.703, 5.525, 15.913], [1.228, 4.68, 20.376], [4.974, 9.015, 17.827], [8.233, 7.039, 22.616], [9.986, 0.671, 22.9], [6.484, 2.109, 24.429], [1.234, 8.506, 24.004], [6.484, 0.673, 22.901], [2.987, 7.356, 24.436], [9.984, 9.8, 24.375], [8.236, 1.79, 22.613], [0.374, 10.089, 15.93], [2.993, 8.479, 19.524], [1.237, 3.255, 24.006], [1.234, 4.511, 22.425], [4.28, 5.626, 18.786], [6.3, 9.794, 16.605], [10.108, 2.264, 15.403], [9.165, 0.161, 14.093], [3.639, 0.35, 12.807], [3.705, 3.236, 17.644], [6.126, 0.152, 11.905], [8.14, 5.323, 19.188], [5.265, 8.242, 12.601], [6.16, 3.542, 18.941], [3.683, 3.418, 20.21], [1.427, 1.435, 15.605], [2.827, 5.838, 20.757], [8.47, 0.13, 18.574], [4.538, 5.077, 12.805], [9.444, 4.121, 13.349], [0.549, 9.878, 18.627], [1.317, 1.722, 17.688], [2.702, 8.898, 16.652], [8.77, 6.494, 12.522], [3.062, 5.404, 14.405]]}, "run_times": ["melt and quench of 2 cells with the learned potential PET-MAD, 64 runs (165 atoms): 2,073 to 5,273 s each on 4 vCPUs (AMD EPYC, Intel Xeon).", "r²SCAN relaxation, 128 runs (165 atoms): 131 to 2,076 s each on 16 vCPUs (AMD EPYC, Intel Xeon).", "HSE06 single point, 4 runs (165 atoms): 405 to 463 s each on 16 vCPUs (AMD EPYC)."]}